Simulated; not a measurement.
{"formula": "Ac2HgO2S2", "space_group": "P-3m1", "property": "refractive index and optical absorption", "method": {"name": "r²SCAN+rVV10 by independent particles, moved to HSE06's gap, without excitons, local fields, phonons or spin–orbit coupling", "program": "dft", "known_error": "In our tests on 54 crystals with direct gaps over 1.2 eV, it missed the refractive index measured below the gap by 3% on average, while Abbe numbers were about a quarter too high, and absorption near the edge was often only half the measured."}, "notes": ["If p, d or f levels of Hg form a band edge, spin–orbit coupling mixes them, which can brighten a weak or forbidden transition, though not one that parity forbids, and can shrink the spread between polarisations.", "The onsets share the error of HSE06's gap. In our tests on 150 semiconductors to which it gave 1 to 4 eV, HSE06 missed the measured gap by 0.3 eV on average, and was up to about 1 eV too narrow in ionic ones.", "The remaining notes are on the crystal's structure and ground state.", "The gap in r²SCAN+rVV10 is typically 20 to 30% too narrow, by our tests."], "caution": "Some of these results are doubtful; see the notes after them.", "structure": {"cell": {"a": 4.242, "c": 11.482}, "sites": [["Hg", "1a", 0, 0, 0], ["Ac", "2d", "1/3", "2/3", 0.3624], ["O", "2d", "1/3", "2/3", 0.5792], ["S", "2c", 0, 0, 0.1994]], "relaxed_in": "r²SCAN+rVV10", "starting_structure": "a calculated one from the Alexandria database"}, "values": {"refractive_index_at_long_wavelengths": 2.12, "electronic_permittivity": 4.48, "refractive_index_at_589_nm": 2.19, "refractive_index_at_589_nm_by_polarisation": {"across c": 2.04, "along c": 2.47}, "birefringence_at_long_wavelengths": 0.375, "birefringence_at_589_nm": 0.436, "abbe_number": 20, "onset_of_direct_absorption_at_1_per_μm_eV": 3.48, "onset_above_band_gap_eV": 0.6, "onset_of_direct_absorption_at_10_per_μm_eV": 4.55, "direct_absorption_at_589_nm_per_μm": 0, "efficiency_of_an_ideal_solar_cell_0.5_μm_thick_by_direct_absorption_percent": 1.6}, "ground_state": {"method": "r²SCAN+rVV10", "program": "dft", "energy_above_hull_meV_per_atom": 103, "magnetic_order": "none"}, "notes_on_the_results": {"notes": ["Every transition is moved up by 0.78 eV, which makes the least direct gap 2.88 eV, as in HSE06. That is also its band gap.", "The transition across r²SCAN+rVV10's least direct gap, at Γ, is forbidden or nearly so: its Kane energy 2|p|²/m is under 0.01 eV. The first transition at that point whose mean Kane energy is 1 eV or more lies 1.04 eV higher.", "Direct absorption that is under 1 per μm, but can still matter in a thick piece, begins at the least direct gap of 2.88 eV.", "Some polarisation reaches 1 per μm at 3.45 eV, and at 3.90 eV all of them do, a spread of 0.45 eV. By axis, it is first reached at 3.45 eV across c and 3.90 eV along c.", "Up to 10 eV, the mean ε₂, smoothed by 0.1 eV, has peaks of 6.6 at 5.3 eV, 6.7 at 6.6 eV and 7.1 at 7.3 eV.", "Sunlight (AM1.5G) offers 2.6 mA/cm² above the band gap of 2.88 eV, of which a film 500 nm thick on a mirror, with no reflection at its front, absorbs 0.7. With only the radiative loss of a perfect absorber with that gap, a film's efficiency would be 1.6%.", "Spin–orbit coupling, which is left out, narrows the least direct gap by 0.10 eV, and may move the onsets by as much."]}, "run_times": {"this_property": ["HSE06 single point with band energies (7 atoms, 54 k-points, bands at 2 k-points): 14 s on 16 vCPUs (Intel Xeon).", "r²SCAN+rVV10 single point with independent-particle optics, 2 runs (7 atoms, 144 k-points): 38 s (1 k-point for the optics, 37 empty bands) and 3.6 min (57 empty bands, k·p interpolation between the k-points) on 4 vCPUs (Intel Xeon).", "Together these used 21 vCPU-minutes."]}}